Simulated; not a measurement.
{"formula": "Cs2FeCrS4", "space_group": "Fddd", "property": "effective masses", "method": {"name": "r²SCAN+rVV10 without spin–orbit coupling or phonons, as the bare bands' conductivity masses, averaged over each edge's carriers at 300 K", "program": "The DFT code and BoltzTraP2 26.3.1", "known_error": "We have no test on magnets or on bands as narrow as its holes', whose masses depend strongly on the functional, and whose real carriers often hop as small polarons."}, "notes": ["A carrier's mass is the harmonic mean over directions.", "The distance to the next band is the least at one k-point, among the states within 0.1 eV of the edge.", "The moments are held in their order, which a real crystal may have lost at 300 K. Another order, even of nearly the same energy, can halve or double a heavy mass.", "Values are capped at 50 mₑ. A heavier mass is only rough, and the interpolation's noise can make it far too light.", "Coordinates of k are in the reciprocal axes of the conventional cell.", "The remaining notes are on the crystal's structure and ground state.", "r²SCAN's large moments can open a gap in a chalcogenide or pnictide of Fe, Co or Ni that is really a metal, as FeSe is, though a real gap may also be over twice as wide.", "r²SCAN+rVV10 can choose the wrong magnetic order, or give one to a crystal that really has none."], "caution": "Some of these results are doubtful; see the notes after them.", "structure": {"origin_choice": 2, "cell": {"a": 5.557, "b": 13.699, "c": 24.361}, "sites": [["Cs", "16g", 0.125, 0.125, 0.4483], ["Fe", "8a", 0.125, 0.125, 0.125], ["Cr", "8b", 0.125, 0.125, 0.625], ["S", "32h", 0.1177, 0.285, 0.9251]], "relaxed_in": "r²SCAN+rVV10", "starting_structure": "a calculated one from the Alexandria database"}, "values": {"electron_mass_mₑ": 2.7, "electron_masses_by_direction_mₑ": {"along a": 1.6, "along b": 2.1, "along c": "over 50"}, "electron_density_of_states_mass_mₑ": 3.1, "effective_density_of_conduction_states_at_300_K_per_cm3": 1.4e+20, "conduction_bottom_at": "zone-boundary point k = (0, 1, 1)", "distance_to_the_next_conduction_band_of_its_spin_eV": 0.06, "hole_mass_mₑ": 3.6, "hole_masses_by_direction_mₑ": {"along a": 1.2, "along b": "over 50", "along c": "over 50"}, "hole_density_of_states_mass_mₑ": 7.9, "effective_density_of_valence_states_at_300_K_per_cm3": 5.6e+20, "valence_top_at": "near k = (0.49, 0.04, 0.09)", "distance_to_the_next_valence_band_of_its_spin_eV": 0.34}, "ground_state": {"method": "r²SCAN+rVV10", "program": "dft", "energy_above_hull_meV_per_atom": 12, "magnetic_order": "antiferromagnetic", "kind_of_order_is_decided_in_this_method": false}, "notes_on_the_results": {"notes": ["Electrons, whose edge lies at the zone-boundary point k = (0, 1, 1): 1.58 mₑ along a, 2.09 along b and 910 along c, with a harmonic mean of 2.70. Their density-of-states mass, with all bands and valleys, is 3.10 mₑ. At the edge's own wavevector, the next band of its spin lies 0.21 eV higher. Among the states within 0.1 eV of the edge, that vertical distance falls to about 0.06 eV.", "Holes, whose edge lies at a point near k = (0.49, 0.04, 0.09): 1.21 mₑ along a, 170 along b and 7300 along c, with a harmonic mean of 3.59. Their density-of-states mass, with all bands and valleys, is 7.93 mₑ. At the edge's own wavevector, the next band of its spin lies 0.43 eV lower. Among the states within 0.1 eV of the edge, that vertical distance falls to about 0.34 eV.", "HSE06 puts the conduction bottom at zone-boundary point k = (0, 1, 0), so the electrons' masses may differ from these.", "HSE06 puts the valence top near k = (0.48, 0.01, 0.01), so the holes' masses may differ from these.", "The gap of these bands, 0.69 eV, is well under HSE06's, 1.91, but HSE06 can overstate the gaps of such compounds, so either may be the nearer.", "The remaining notes are on the crystal's structure and ground state.", "The magnetic order is undecided, since the lowest states are too close to rank with confidence.", "The gap depends on the order: in r²SCAN+rVV10 and on the same k-points, another state, with a net moment of 2.0 μB per formula unit, has a gap that is 0.08 eV narrower."]}, "run_times": {"this_property": ["r²SCAN+rVV10 single point with band energies, 5 runs (16 atoms, 80 k-points, spin-polarised): from 21 s (bands at 1 k-point) to 92 s (bands at 320 k-points) on 16 vCPUs (AMD EPYC), summing to 4.7 min.", "BoltzTraP2, band interpolation and Boltzmann transport (16 atoms, 8 bands, 204 irreducible k-points): 3 s on 4 vCPUs (AMD EPYC).", "Together these used 75 vCPU-minutes."]}}